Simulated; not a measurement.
{"series": "Ions by the loss of OSiMe3 from Ge(OSiMe3)X3, in the gas", "what_changes": "the ligand X", "about": "These values are gathered from the members' own records, and the series may have further members that aren't given here. A pair of members is compared in the methods that have both. The methods disagree on it if two put it in opposite orders, each by more than any stated margin, and it's otherwise too close to tell if one is within that margin. Signs are counted likewise. A percentage is null where the mean size is within the margin. Agreement between methods doesn't show that they're right.", "quantities": [{"quantity": "the threshold at 0 K of dissociative attachment, with the electron on what is lost, in eV", "methods_and_checks": ["A threshold is the least energy that an electron has to bring for the parts at rest, with no barrier or resonance calculated, and a negative one means that the step gives out energy. Single points in PySCF, in a triple-zeta basis with diffuse functions (quadruple zeta for CCSD(T)), on ωB97X-D3(BJ) structures, with a shared spin–orbit shift and, unless the value is vertical, zero-point energy. A member may never have been made. Each ion has the lowest form that any start reached. Other isomers weren't searched for, and may lie lower. Thresholds of attachment aren't checked against measurements."], "members": [{"member": "e⁻ + GeH3(OSiMe3) → GeH3 + OSiMe3⁻ (X = H)", "ωB97M-V": 1.49, "PBE0-D3(BJ)": 1.51, "r²SCAN-D4": 1.4, "B2GP-PLYP-D3(BJ)": 1.58, "CCSD(T)": 1.49}, {"member": "e⁻ + GeMe3(OSiMe3) → GeMe3 + OSiMe3⁻ (X = Me)", "ωB97M-V": 1.88, "PBE0-D3(BJ)": 1.87, "r²SCAN-D4": 1.77, "B2GP-PLYP-D3(BJ)": 1.95}, {"member": "e⁻ + GeCl3(OSiMe3) → GeCl3 + OSiMe3⁻ (X = Cl)", "ωB97M-V": 1.5, "PBE0-D3(BJ)": 1.49, "r²SCAN-D4": 1.37, "B2GP-PLYP-D3(BJ)": 1.6}], "agreement": {"margin": 0.05, "all methods": {"on_each_member's_sign": {"agree": 3, "disagree": 0}, "on_each_pair's_order": {"agree": 2, "disagree": 0, "too_close_to_tell": 1}}, "PBE0-D3(BJ) against ωB97M-V": {"on_each_member's_sign": {"agree": 3, "disagree": 0}, "on_each_pair's_order": {"agree": 2, "disagree": 0, "too_close_to_tell": 1}, "mean_difference": 0.0, "mean_absolute_difference_as_percent_of_the_mean_size": 0.8, "mean_absolute_difference_in_changes_between_members_as_percent_of_their_mean_size": 7.7}, "r²SCAN-D4 against ωB97M-V": {"on_each_member's_sign": {"agree": 3, "disagree": 0}, "on_each_pair's_order": {"agree": 2, "disagree": 0, "too_close_to_tell": 1}, "mean_difference": -0.11, "mean_absolute_difference_as_percent_of_the_mean_size": 6.8, "mean_absolute_difference_in_changes_between_members_as_percent_of_their_mean_size": 10.3}, "B2GP-PLYP-D3(BJ) against ωB97M-V": {"on_each_member's_sign": {"agree": 3, "disagree": 0}, "on_each_pair's_order": {"agree": 2, "disagree": 0, "too_close_to_tell": 1}, "mean_difference": 0.0867, "mean_absolute_difference_as_percent_of_the_mean_size": 5.3, "mean_absolute_difference_in_changes_between_members_as_percent_of_their_mean_size": 7.7}}}, {"quantity": "the threshold at 0 K of dissociative ionisation, in eV", "methods_and_checks": ["A threshold is the least energy that an electron has to bring for the parts at rest, with no barrier or resonance calculated, and a negative one means that the step gives out energy. Single points in PySCF, in a triple-zeta basis with diffuse functions (quadruple zeta for CCSD(T)), on ωB97X-D3(BJ) structures, with a shared spin–orbit shift and, unless the value is vertical, zero-point energy. A member may never have been made. Each ion has the lowest form that any start reached. Other isomers weren't searched for, and may lie lower. The check that follows covers only the members that are marked as within it. On 16 measured thresholds of dissociative ionisation (of halomethanes, three hydrides and three carbonyls), ωB97M-V is off by a mean of 0.25 eV (2.1%), which passes the limit of 3% that was set beforehand, as do its trends."], "members": [{"member": "e⁻ + GeH3(OSiMe3) → GeH3⁺ + OSiMe3 + 2 e⁻ (X = H)", "ωB97M-V": 12.28, "PBE0-D3(BJ)": 12.26, "r²SCAN-D4": 12.33, "B2GP-PLYP-D3(BJ)": 12.45, "CCSD(T)": 12.51}, {"member": "e⁻ + GeMe3(OSiMe3) → GeMe3⁺ + OSiMe3 + 2 e⁻ (X = Me)", "ωB97M-V": 11.01, "PBE0-D3(BJ)": 10.87, "r²SCAN-D4": 10.9, "B2GP-PLYP-D3(BJ)": 11.16}, {"member": "e⁻ + GeCl3(OSiMe3) → GeCl3⁺ + OSiMe3 + 2 e⁻ (X = Cl)", "ωB97M-V": 12.88, "PBE0-D3(BJ)": 12.76, "r²SCAN-D4": 12.74, "B2GP-PLYP-D3(BJ)": 13.02}], "agreement": {"margin": 0.05, "all methods": {"on_each_member's_sign": {"agree": 3, "disagree": 0}, "on_each_pair's_order": {"agree": 3, "disagree": 0}}, "PBE0-D3(BJ) against ωB97M-V": {"on_each_member's_sign": {"agree": 3, "disagree": 0}, "on_each_pair's_order": {"agree": 3, "disagree": 0}, "mean_difference": -0.0933, "mean_absolute_difference_as_percent_of_the_mean_size": 0.8, "mean_absolute_difference_in_changes_between_members_as_percent_of_their_mean_size": 6.4}, "r²SCAN-D4 against ωB97M-V": {"on_each_member's_sign": {"agree": 3, "disagree": 0}, "on_each_pair's_order": {"agree": 3, "disagree": 0}, "mean_difference": -0.0667, "mean_absolute_difference_as_percent_of_the_mean_size": 0.8, "mean_absolute_difference_in_changes_between_members_as_percent_of_their_mean_size": 10.2}, "B2GP-PLYP-D3(BJ) against ωB97M-V": {"on_each_member's_sign": {"agree": 3, "disagree": 0}, "on_each_pair's_order": {"agree": 3, "disagree": 0}, "mean_difference": 0.153, "mean_absolute_difference_as_percent_of_the_mean_size": 1.3, "mean_absolute_difference_in_changes_between_members_as_percent_of_their_mean_size": 1.6}}}, {"quantity": "the threshold at 0 K of dissociative attachment, with the electron on what remains, in eV", "methods_and_checks": ["A threshold is the least energy that an electron has to bring for the parts at rest, with no barrier or resonance calculated, and a negative one means that the step gives out energy. Single points in PySCF, in a triple-zeta basis with diffuse functions (quadruple zeta for CCSD(T)), on ωB97X-D3(BJ) structures, with a shared spin–orbit shift and, unless the value is vertical, zero-point energy. A member may never have been made. Each ion has the lowest form that any start reached. Other isomers weren't searched for, and may lie lower. Thresholds of attachment aren't checked against measurements."], "members": [{"member": "e⁻ + GeH3(OSiMe3) → GeH3⁻ + OSiMe3 (X = H)", "ωB97M-V": 2.75, "PBE0-D3(BJ)": 2.67, "r²SCAN-D4": 2.59, "B2GP-PLYP-D3(BJ)": 3.02, "CCSD(T)": 2.93}, {"member": "e⁻ + GeMe3(OSiMe3) → GeMe3⁻ + OSiMe3 (X = Me)", "ωB97M-V": 3.56, "PBE0-D3(BJ)": 3.51, "r²SCAN-D4": 3.41, "B2GP-PLYP-D3(BJ)": 3.75}, {"member": "e⁻ + GeCl3(OSiMe3) → GeCl3⁻ + OSiMe3 (X = Cl)", "ωB97M-V": 0.52, "PBE0-D3(BJ)": 0.49, "r²SCAN-D4": 0.43, "B2GP-PLYP-D3(BJ)": 0.76}], "agreement": {"margin": 0.05, "all methods": {"on_each_member's_sign": {"agree": 3, "disagree": 0}, "on_each_pair's_order": {"agree": 3, "disagree": 0}}, "PBE0-D3(BJ) against ωB97M-V": {"on_each_member's_sign": {"agree": 3, "disagree": 0}, "on_each_pair's_order": {"agree": 3, "disagree": 0}, "mean_difference": -0.0533, "mean_absolute_difference_as_percent_of_the_mean_size": 2.3, "mean_absolute_difference_in_changes_between_members_as_percent_of_their_mean_size": 1.6}, "r²SCAN-D4 against ωB97M-V": {"on_each_member's_sign": {"agree": 3, "disagree": 0}, "on_each_pair's_order": {"agree": 3, "disagree": 0}, "mean_difference": -0.133, "mean_absolute_difference_as_percent_of_the_mean_size": 5.9, "mean_absolute_difference_in_changes_between_members_as_percent_of_their_mean_size": 2.3}, "B2GP-PLYP-D3(BJ) against ωB97M-V": {"on_each_member's_sign": {"agree": 3, "disagree": 0}, "on_each_pair's_order": {"agree": 3, "disagree": 0}, "mean_difference": 0.233, "mean_absolute_difference_as_percent_of_the_mean_size": 10.2, "mean_absolute_difference_in_changes_between_members_as_percent_of_their_mean_size": 2.6}}}]}